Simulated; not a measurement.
{"material": "amorphous SiO₂/largely crystalline HfO₂ with an oxide layer of 75% Ce and 25% Ga", "family": "dipole layers between amorphous silica and largely crystalline hafnia", "design": {"dopant": "Ce", "codopant": "Ga", "share": 25}, "added_cations_1e14_per_cm2": {"Ce": 5.44, "Ga": 1.81}, "method": "Learned potentials made this structure. NEP89 quenched the two films, and PET-MAD relaxed them, and then, with every mass set to 25 u, melted the middle of the stack at 5000 K, held it at 3200 K for 4.5 ps, cooled it to 1400 K in 9 ps and then to 100 K, and relaxed it. r²SCAN at 500 eV (PAW, Γ point, dipole correction) then relaxed it for up to 12 steps, towards 0.12 eV/Å. Atoms tagged 0 stayed where the potentials put them, and those tagged 2 moved as one body. The undoped stacks' and crystalline oxides' values were calculated beforehand in the DFT code, with the same PAW files. A threshold shift is the vacuum step of a blank, which is the same stack with a layer of HfO₂, less this stack's.", "check_against_measurements": "This method missed its check: for six elements, differences between mean shifts were 0.32 V off, where 0.25 was allowed and predicting no change gives 0.44. That supports a large change's direction, and not its size. The other quantities are unchecked. No measured shift was compared for Ce. No measured shift was compared for Ga.", "limits": "There is no silicon channel, gate metal or fixed charge, and the layer was put at the interface by hand. The potentials have no explicit long-range electrostatics. PET-MAD's energies favour large dipoles more than r²SCAN's do, so it probably exaggerates differences between layers. The slab's free faces can set its gap. The melt's height is fixed by an assumed volume for each oxide, which the added thickness mostly repeats.", "note": "This is one small glass. Its step scatters from glass to glass by 0.6 to 1.2 V, depending on the layer, so only the mean of many is a prediction. A state's shares are as the DFT code divides it among the atoms, and another division would give other shares.", "zero_of_the_shifts": "The blank only adds HfO₂ to HfO₂, which should shift nothing, yet its vacuum step lies 0.26 ± 0.05 V from that of the stack with no layer, for an unknown cause. So the zero of these shifts is unsure by about that much, and those from the blank were mostly more negative than the measured ones.", "threshold_shift_of_all_cells_V": {"mean": -0.463, "standard_error": 0.065, "cells": 123, "mean_from_the_stack_with_no_layer": -0.201}, "r2SCAN": {"vacuum_step_hafnia_less_silica_eV": -1.643, "slab_gap_eV": 1.678, "highest_filled_state_shares": {"O": 0.91, "Si": 0.02, "Hf": 0.01, "Ce": 0.05, "Ga": 0.01}, "lowest_empty_state_shares": {"O": 0.04, "Si": 0.0, "Hf": 0.0, "Ce": 0.95, "Ga": 0.0}, "threshold_shift_V": 0.254, "largest_force_left_eV_per_angstrom": 0.114, "dopants": {"Ce": {"effective_coordination_number": 5.44, "oxygen_bond_angstrom": 2.252, "share_of_its_oxygens_on_Si": 0.56, "share_of_its_oxygens_on_Hf": 0.37}, "Ga": {"effective_coordination_number": 3.93, "oxygen_bond_angstrom": 1.863, "share_of_its_oxygens_on_Si": 0.25, "share_of_its_oxygens_on_Hf": 0.62}}, "Si_O_Si_bridges": 38, "oxygens_on_one_Si": 20, "O_O_bonds": 0}, "structure_from_the_learned_potentials": {"cell_angstrom": [10.5, 10.5, 29.0], "elements": "O O O Si O O Si Si O O O O O O Si O O Si Si O O O Si O O Si Si Si Si O O O Si Si O O O O O O O O O Si O Si O O O O O O Si Si Si O Si O Si O Si O O Si O Si Si O O O O O O O Hf O O O Hf O O O Hf O O O O Hf Hf Hf O Hf Hf Hf O Hf Hf O Hf O Hf Hf O O O Hf Hf O O O O O Hf O O O Hf O O O Hf Hf O Hf O Hf Hf O O O O O O O O O Hf O O O O O O O Ce O Ce O Ce Ga Ce O O O O O O O O O Ce O O Ga Ce O O", "tags": "00101011101100111000011000001111010101111000110011001100011111110000110021212221121112122211212111211121221221111212221222212111111222112222121211111111111111111111111", "positions_angstrom": [[1.993, 1.491, 8.741], [4.124, 2.274, 7.344], [7.962, 7.803, 12.649], [9.264, 4.665, 5.82], [8.677, 8.932, 10.078], [5.684, 2.677, 5.313], [3.299, 10.349, 12.416], [1.005, 4.699, 15.382], [7.718, 0.76, 9.985], [8.797, 4.752, 7.375], [6.459, 7.45, 10.565], [0.73, 5.709, 9.486], [2.145, 7.383, 7.804], [10.11, 0.345, 8.496], [5.249, 3.978, 9.726], [7.627, 4.847, 12.328], [3.658, 3.716, 9.362], [0.971, 0.713, 7.734], [4.201, 2.12, 5.738], [4.209, 0.537, 5.376], [8.827, 8.846, 5.83], [10.171, 4.389, 11.631], [8.679, 10.284, 9.151], [0.707, 1.694, 6.451], [6.186, 9.282, 5.809], [2.077, 8.446, 6.572], [9.853, 7.606, 6.139], [4.667, 9.713, 6.197], [2.049, 10.094, 16.298], [4.991, 4.807, 16.216], [8.546, 2.392, 12.214], [6.374, 4.524, 8.654], [0.854, 7.152, 8.769], [8.618, 3.85, 11.495], [7.365, 2.613, 7.444], [5.7, 2.495, 10.183], [4.688, 10.034, 7.786], [5.533, 0.94, 16.033], [1.242, 6.567, 11.885], [1.222, 8.222, 9.978], [4.351, 2.542, 14.408], [10.065, 7.369, 7.766], [2.804, 2.816, 5.165], [7.881, 3.848, 8.361], [6.47, 1.083, 13.489], [7.95, 1.733, 13.57], [1.689, 9.894, 7.176], [1.978, 3.761, 7.442], [9.169, 6.573, 10.72], [5.141, 5.125, 10.835], [3.549, 8.567, 5.896], [7.71, 10.076, 7.833], [5.129, 1.116, 14.452], [0.089, 5.807, 10.998], [2.926, 2.761, 8.311], [8.186, 3.61, 5.147], [1.425, 3.113, 6.057], [3.667, 7.281, 10.723], [8.054, 7.724, 11.022], [5.17, 6.741, 12.834], [5.112, 6.689, 11.205], [9.078, 0.621, 14.012], [1.754, 1.232, 19.887], [2.185, 7.761, 11.245], [9.304, 6.249, 5.403], [7.235, 2.443, 5.821], [7.643, 9.903, 6.222], [7.726, 0.898, 5.531], [8.488, 3.636, 9.846], [2.452, 4.308, 16.032], [0.268, 4.088, 5.486], [0.856, 7.983, 5.588], [8.362, 4.852, 23.801], [9.461, 8.317, 20.183], [1.818, 3.099, 23.425], [4.282, 4.783, 19.974], [8.36, 1.353, 23.796], [0.346, 10.101, 22.039], [9.733, 8.35, 22.326], [4.256, 2.929, 17.939], [5.231, 7.4, 15.572], [0.344, 3.102, 22.037], [0.352, 4.86, 18.696], [6.878, 6.422, 17.904], [9.398, 6.508, 18.353], [3.069, 10.107, 21.841], [1.545, 10.114, 17.895], [1.819, 10.1, 23.427], [1.819, 6.599, 23.42], [7.069, 6.6, 23.428], [9.433, 3.214, 18.402], [2.929, 3.042, 19.699], [4.485, 8.352, 22.323], [3.032, 10.073, 19.719], [3.113, 8.352, 23.793], [8.067, 10.106, 19.677], [7.952, 6.608, 19.775], [6.973, 3.234, 17.734], [7.065, 3.1, 23.425], [1.43, 3.114, 18.308], [7.997, 3.13, 19.781], [8.636, 3.468, 16.418], [0.67, 1.351, 23.853], [2.477, 8.919, 12.334], [3.113, 4.85, 23.791], [9.732, 1.35, 22.325], [0.228, 1.441, 18.521], [5.922, 8.354, 23.853], [5.595, 3.099, 22.035], [8.154, 5.406, 15.617], [9.465, 1.379, 20.172], [0.715, 10.005, 15.307], [5.596, 1.267, 18.088], [3.071, 6.602, 21.837], [6.968, 8.393, 19.6], [5.597, 6.602, 22.038], [4.48, 1.35, 22.325], [0.672, 4.853, 23.851], [9.468, 4.879, 20.257], [8.32, 10.101, 21.842], [7.068, 10.1, 23.425], [9.731, 4.851, 22.326], [8.363, 8.35, 23.799], [5.497, 4.896, 18.195], [0.672, 8.348, 23.852], [2.948, 6.663, 19.706], [0.241, 8.274, 18.544], [6.897, 4.826, 19.869], [9.602, 10.094, 18.332], [1.752, 8.429, 19.875], [1.477, 6.575, 18.173], [8.319, 6.6, 21.843], [0.347, 6.6, 22.031], [5.92, 4.85, 23.85], [4.273, 1.404, 20.126], [7.582, 8.25, 15.918], [4.484, 4.85, 22.321], [5.919, 1.35, 23.852], [3.066, 3.096, 21.838], [3.111, 1.352, 23.801], [2.465, 1.122, 15.908], [8.317, 3.104, 21.841], [0.484, 3.557, 14.372], [5.599, 10.102, 22.032], [0.885, 1.464, 14.228], [10.042, 8.144, 16.594], [5.747, 8.396, 17.462], [4.206, 10.429, 13.785], [6.959, 6.297, 13.868], [3.949, 3.251, 16.016], [5.614, 0.5, 9.527], [4.236, 0.014, 11.096], [6.921, 1.383, 19.718], [9.819, 1.636, 16.509], [7.863, 2.816, 14.771], [2.108, 0.958, 12.605], [4.196, 8.329, 20.231], [4.212, 6.604, 18.059], [1.812, 4.874, 20.07], [10.396, 4.685, 16.596], [3.316, 6.62, 15.759], [7.113, 10.288, 17.768], [1.359, 6.193, 14.89], [8.65, 6.848, 16.629], [8.954, 9.996, 16.006], [4.408, 10.156, 18.212], [2.955, 8.77, 16.178]]}, "structure_after_r2SCAN": {"cell_angstrom": [10.5, 10.5, 29.0], "elements": "O O O Si O O Si Si O O O O O O Si O O Si Si O O O Si O O Si Si Si Si O O O Si Si O O O O O O O O O Si O Si O O O O O O Si Si Si O Si O Si O Si O O Si O Si Si O O O O O O O Hf O O O Hf O O O Hf O O O O Hf Hf Hf O Hf Hf Hf O Hf Hf O Hf O Hf Hf O O O Hf Hf O O O O O Hf O O O Hf O O O Hf Hf O Hf O Hf Hf O O O O O O O O O Hf O O O O O O O Ce O Ce O Ce Ga Ce O O O O O O O O O Ce O O Ga Ce O O", "tags": "00101011101100111000011000001111010101111000110011001100011111110000110021212221121112122211212111211121221221111212221222212111111222112222121211111111111111111111111", "positions_angstrom": [[1.993, 1.491, 8.741], [4.124, 2.274, 7.344], [8.11, 7.8, 12.618], [9.264, 4.665, 5.82], [8.66, 8.897, 10.03], [5.684, 2.677, 5.313], [3.681, 10.206, 12.201], [1.796, 4.686, 14.919], [7.827, 0.788, 9.971], [8.797, 4.752, 7.375], [6.534, 7.305, 10.644], [0.8, 5.697, 9.453], [2.145, 7.383, 7.804], [10.11, 0.345, 8.496], [5.262, 3.939, 9.78], [7.799, 4.715, 12.277], [3.68, 3.687, 9.377], [0.971, 0.713, 7.734], [4.201, 2.12, 5.738], [4.209, 0.537, 5.376], [8.827, 8.846, 5.83], [10.323, 4.372, 11.562], [8.714, 10.266, 9.139], [0.707, 1.694, 6.451], [6.186, 9.282, 5.809], [2.077, 8.446, 6.572], [9.853, 7.606, 6.139], [4.667, 9.713, 6.197], [2.742, 10.043, 15.822], [5.96, 4.791, 15.623], [8.898, 2.286, 11.976], [6.384, 4.5, 8.707], [0.854, 7.152, 8.769], [8.802, 3.786, 11.399], [7.365, 2.613, 7.444], [5.72, 2.474, 10.247], [4.688, 10.034, 7.786], [6.101, 0.898, 15.666], [1.311, 6.575, 11.861], [1.281, 8.215, 9.978], [5.046, 2.446, 13.919], [10.065, 7.369, 7.766], [2.804, 2.816, 5.165], [7.881, 3.848, 8.361], [7.046, 0.743, 13.203], [8.479, 1.476, 13.287], [1.689, 9.894, 7.176], [1.978, 3.761, 7.442], [9.263, 6.564, 10.69], [5.178, 5.031, 10.937], [3.549, 8.567, 5.896], [7.71, 10.076, 7.833], [5.682, 0.964, 14.094], [0.182, 5.808, 10.963], [2.926, 2.761, 8.311], [8.186, 3.61, 5.147], [1.425, 3.113, 6.057], [3.75, 7.176, 10.734], [8.117, 7.682, 10.998], [5.225, 6.616, 12.93], [5.174, 6.592, 11.288], [9.697, 0.424, 13.598], [2.618, 1.167, 19.383], [2.284, 7.731, 11.208], [9.304, 6.249, 5.403], [7.235, 2.443, 5.821], [7.643, 9.903, 6.222], [7.726, 0.898, 5.531], [8.59, 3.63, 9.779], [3.291, 4.327, 15.46], [0.268, 4.088, 5.486], [0.856, 7.983, 5.588], [9.265, 4.769, 23.303], [10.349, 8.236, 19.697], [2.721, 3.016, 22.927], [5.156, 4.702, 19.51], [9.262, 1.269, 23.299], [1.249, 10.017, 21.542], [10.636, 8.266, 21.829], [5.07, 2.944, 17.418], [6.025, 7.493, 15.263], [1.247, 3.018, 21.54], [1.198, 4.781, 18.231], [7.666, 6.329, 17.51], [10.218, 6.416, 17.877], [3.972, 10.024, 21.344], [2.321, 10.025, 17.442], [2.721, 10.017, 22.93], [2.722, 6.515, 22.923], [7.972, 6.516, 22.931], [10.262, 3.126, 17.912], [3.775, 2.982, 19.199], [5.387, 8.269, 21.826], [3.848, 9.992, 19.241], [4.016, 8.269, 23.296], [8.928, 10.054, 19.203], [8.81, 6.497, 19.311], [7.782, 3.139, 17.309], [7.968, 3.016, 22.928], [2.267, 3.049, 17.816], [8.841, 3.038, 19.311], [9.437, 3.367, 15.974], [1.572, 1.268, 23.356], [2.681, 8.891, 12.275], [4.016, 4.766, 23.294], [10.635, 1.267, 21.828], [1.088, 1.368, 18.006], [6.824, 8.27, 23.356], [6.497, 3.016, 21.538], [8.961, 5.256, 15.206], [10.351, 1.286, 19.67], [1.396, 9.936, 14.867], [6.377, 1.209, 17.662], [3.974, 6.518, 21.34], [7.861, 8.319, 19.168], [6.5, 6.518, 21.541], [5.383, 1.266, 21.828], [1.574, 4.77, 23.353], [10.322, 4.792, 19.771], [9.223, 10.017, 21.345], [7.97, 10.017, 22.928], [10.633, 4.767, 21.828], [9.266, 8.267, 23.301], [6.337, 4.808, 17.734], [1.574, 8.264, 23.354], [3.798, 6.566, 19.212], [1.098, 8.199, 18.071], [7.743, 4.725, 19.418], [10.398, 10.012, 17.808], [2.62, 8.353, 19.405], [2.287, 6.498, 17.751], [9.222, 6.517, 21.345], [1.25, 6.516, 21.534], [6.823, 4.767, 23.353], [5.153, 1.356, 19.592], [8.425, 8.053, 15.588], [5.386, 4.767, 21.824], [6.821, 1.266, 23.354], [3.968, 3.012, 21.341], [4.014, 1.268, 23.304], [3.09, 1.089, 15.491], [9.219, 3.02, 21.344], [1.146, 3.584, 13.948], [6.502, 10.018, 21.535], [1.456, 1.461, 13.88], [10.935, 8.027, 16.11], [6.529, 8.279, 17.235], [4.666, 10.307, 13.509], [7.326, 6.187, 13.853], [4.818, 3.303, 15.479], [5.753, 0.556, 9.382], [4.568, -0.359, 10.871], [7.784, 1.295, 19.278], [10.667, 1.59, 16.006], [8.465, 2.482, 14.558], [2.661, 0.969, 12.255], [5.098, 8.225, 19.686], [5.002, 6.455, 17.552], [2.676, 4.78, 19.598], [11.234, 4.663, 16.167], [4.055, 6.696, 15.08], [7.876, 10.222, 17.309], [2.073, 6.199, 14.432], [9.621, 6.695, 16.115], [9.683, 9.82, 15.57], [5.196, 10.066, 17.754], [3.637, 8.72, 15.702]]}, "run_times": ["melt and quench of 2 cells with the learned potential PET-MAD, 64 runs (167 atoms): 2,063 to 5,001 s each on 4 vCPUs (AMD EPYC, Intel Xeon).", "r²SCAN relaxation, 128 runs (167 atoms): 434 to 13,799 s each on 16 vCPUs (AMD EPYC, Intel Xeon).", "HSE06 single point, 4 runs (167 atoms): 563 to 1,136 s each on 16 vCPUs (AMD EPYC, Intel Xeon)."]}